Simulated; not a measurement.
{"material": "amorphous Ta₇₁Si₂₂Ti₇ oxide", "family": "optical oxide films and glasses", "design": {"base": "Ta", "second": "Si", "second_percent": 22, "third": "Ti", "third_percent": 7, "fourth": null, "fourth_percent": 0}, "nominal_atomic_percent": {"O": 70.19, "Si": 6.56, "Ta": 21.16, "Ti": 2.09}, "method": "One cell of this glass, which learned potentials quenched from the melt and DFT then relaxed. One cell's values scatter about the glass's. Springs kept the hot anions from pairing. So fast a quench leaves more disorder than a real glass has, and the composition may really crystallise or unmix. VASP then calculated the cells in r²SCAN+rVV10 at one k-point, without spin. A cell counts as relaxed if no force is over 0.15 eV/Å. A learned potential proposes how the ions follow a strain or a field, and directions in which it slides are pinned. That can leave one cell's modulus a fifth too high. The moduli are Voigt's averages, an upper bound. Neighbours are counted within 1.32 times the cation's usual distance to its three nearest anions, and their means are over the cations. The mean bond length averages each kind of bond's median. The formation energy is from the elements' crystals and molecules, whose runs had their own cutoff and k-meshes, with no correction. The electrons' responses are plain r²SCAN's. The spectrum is of independent electrons on a finer mesh, with the empty bands raised by HSE06's shift. Tauc's line is fitted where α is 30,000 to 200,000 per cm, and no gap is given where it ends well below the cells' lowest transitions. The index is at 633 nm, from ε∞ in a finite field, with that spectrum's dispersion.", "check_against_measurements": {"summary": "Against measurements on dense films and bulk glasses of oxides and oxynitrides, this method's mean error, and its root-mean-square error in a change, were: density 1% low and 5% (45 cases); Young's modulus 18% low and 21% (29 cases); index 1% high and 3% (34 cases); dielectric constant κ 3% low and 37% (76 cases); Tauc gap 13% low and 23% (31 cases, and 1 with no value). Over amorphous materials of all sorts, they were 1% high and 2% for 50 bond lengths, and 1% high and 13% for 53 coordination numbers. No formation energy or thermal conductivity was compared.", "properties": {"density": {"bar": "met", "least_change_taken_as_resolved": "12%"}, "Young's modulus": {"bar": "missed, with an error in a change of 21% (23% among films), against a bar of 11% and 64% for predicting no change", "least_change_taken_as_resolved": "26%"}, "refractive index": {"bar": "missed, with an error in a change of 4.1% among films, against a bar of 3.5% and 19% for predicting no change", "least_change_taken_as_resolved": "7%"}, "dielectric constant κ": {"bar": "missed, with an error in a change of 37% (45% among films), against a bar of 15% and 90% for predicting no change", "least_change_taken_as_resolved": "57%"}, "Tauc gap": {"bar": "missed, with an error in a change of 23%, against a bar of 9% and 39% for predicting no change", "least_change_taken_as_resolved": "26%"}, "mean bond length": {"bar": "missed, with an error in a change of 2.7% among films, against a bar of 2% and 22% for predicting no change", "least_change_taken_as_resolved": "4%"}, "mean coordination number": {"bar": "missed, with an error in a change of 13% (15% among films), against a bar of 10% and 69% for predicting no change", "least_change_taken_as_resolved": "17%"}}}, "atoms_in_the_cell": {"O": 73, "Si": 7, "Ta": 22, "Ti": 2}, "density_g_per_cm3": 6.307, "youngs_modulus_gpa": 77.961, "mean_coordination": 5.194, "mean_bond_length_angstrom": 1.882, "formation_energy_ev_per_atom": -3.007, "static_dielectric_constant": 14.817, "refractive_index": 1.993, "tauc_gap_ev": 4.787, "bulk_modulus_gpa": 44.813, "shear_modulus_gpa": 32.214, "electronic_dielectric_constant": 3.823, "hse06_gap_between_levels_at_gamma_ev": 4.723, "failures": [], "structure_from_the_learned_potential": {"cubic_cell_side_angstrom": 11.531, "positions_angstrom": {"O": [[1.496, 3.527, 10.545], [8.988, 0.265, 3.749], [1.899, 0.965, 9.678], [0.69, 7.914, 7.96], [9.335, 0.199, 8.806], [8.311, 5.705, 4.478], [8.943, 8.204, 4.376], [3.028, 6.792, 0.025], [10.043, 9.159, 8.695], [5.469, 2.636, 1.533], [8.113, 7.128, 6.711], [3.351, 4.094, 5.798], [5.051, 10.185, 10.192], [2.972, 9.999, 0.175], [0.2, 5.701, 9.938], [9.276, 9.547, 2.204], [5.037, 2.523, 10.029], [6.099, 4.835, 9.99], [0.075, 10.681, 0.955], [6.834, 9.389, 1.298], [9.338, 0.844, 1.071], [2.896, 6.145, 2.63], [3.864, 8.411, 8.356], [2.742, 5.802, 9.017], [8.636, 1.54, 6.002], [7.835, 2.251, 8.843], [0.914, 11.403, 7.379], [2.326, 6.922, 6.211], [8.377, 10.322, 6.53], [1.346, 4.737, 3.935], [3.013, 3.037, 8.32], [7.81, 6.859, 9.808], [7.689, 7.055, 1.76], [10.485, 6.601, 5.888], [0.031, 11.102, 3.599], [10.043, 3.575, 5.157], [5.121, 5.08, 3.809], [0.809, 7.468, 4.097], [11.302, 1.349, 5.559], [0.779, 5.738, 0.92], [10.534, 5.723, 2.852], [6.636, 11.163, 8.366], [4.924, 10.162, 6.296], [3.043, 1.561, 0.455], [1.056, 10.076, 9.566], [9.677, 4.561, 0.161], [5.172, 11.387, 1.11], [1.587, 8.189, 1.608], [5.786, 5.391, 1.255], [3.39, 11.002, 8.255], [4.243, 8.378, 1.796], [8.026, 9.572, 10.376], [3.368, 2.903, 3.085], [6.387, 7.472, 3.84], [10.255, 2.524, 7.709], [6.628, 8.656, 8.206], [5.205, 6.3, 7.537], [7.431, 3.03, 0.04], [0.271, 8.156, 10.631], [6.939, 10.21, 4.0], [6.087, 0.824, 5.319], [2.423, 10.896, 5.151], [9.567, 7.479, 0.107], [4.116, 0.292, 3.464], [7.43, 4.775, 7.841], [7.785, 4.186, 2.715], [5.788, 7.929, 11.133], [5.349, 3.078, 7.211], [3.501, 1.547, 6.196], [3.663, 4.216, 11.314], [9.979, 2.256, 10.336], [0.014, 9.404, 5.796], [10.062, 3.018, 2.224]], "Si": [[1.858, 11.256, 8.655], [0.009, 8.797, 9.112], [10.086, 2.246, 6.107], [9.406, 1.808, 8.889], [8.961, 6.935, 5.357], [3.049, 7.358, 1.54], [3.756, 2.971, 6.906]], "Ta": [[2.975, 2.431, 10.195], [10.713, 6.044, 11.454], [6.982, 6.666, 8.122], [9.174, 2.662, 0.465], [0.551, 7.619, 5.996], [1.226, 9.473, 0.22], [5.014, 9.576, 0.429], [7.589, 8.754, 3.067], [2.045, 5.381, 10.663], [4.25, 1.303, 1.841], [4.281, 0.086, 5.321], [6.427, 3.43, 8.695], [0.642, 11.16, 5.442], [5.072, 9.978, 8.293], [6.682, 5.785, 2.946], [7.66, 8.015, 11.387], [7.787, 0.0, 5.22], [5.571, 3.962, 0.09], [8.28, 10.177, 8.529], [3.298, 4.482, 3.93], [9.529, 4.291, 3.486], [10.122, 11.153, 2.334]], "Ti": [[0.853, 6.124, 2.935], [3.467, 6.856, 7.688]]}}, "structure_relaxed_by_dft": {"cubic_cell_side_angstrom": 11.273, "positions_angstrom": {"O": [[1.279, 3.402, 10.275], [8.774, 0.439, 3.687], [2.046, 0.713, 9.539], [0.966, 7.626, 7.547], [9.47, 0.103, 8.667], [8.016, 5.479, 4.482], [8.61, 7.997, 4.572], [2.863, 6.669, 11.035], [9.93, 8.735, 8.282], [5.301, 2.729, 1.548], [8.002, 6.678, 6.864], [3.251, 4.169, 5.874], [4.812, 10.004, 9.877], [2.843, 9.802, 0.208], [11.209, 5.498, 9.359], [9.01, 9.357, 2.323], [4.853, 2.479, 9.937], [5.849, 4.946, 9.723], [11.169, 10.422, 0.756], [6.652, 9.277, 1.384], [8.834, 0.852, 1.007], [2.746, 5.915, 2.38], [3.825, 8.082, 8.049], [2.583, 5.578, 8.59], [8.479, 1.689, 5.959], [7.761, 1.935, 8.626], [0.912, 11.18, 7.168], [2.428, 6.668, 5.665], [8.389, 10.158, 6.372], [1.109, 4.775, 3.762], [2.877, 2.888, 8.221], [8.172, 6.621, 9.917], [7.54, 6.954, 1.918], [10.311, 6.327, 5.717], [0.083, 10.926, 3.376], [9.959, 3.622, 5.088], [4.887, 4.975, 3.798], [0.652, 7.47, 3.722], [11.089, 1.34, 5.374], [0.458, 5.663, 0.578], [10.125, 5.704, 2.753], [6.625, 10.819, 8.167], [5.066, 9.708, 6.098], [2.804, 1.586, 0.657], [1.22, 9.68, 9.186], [9.242, 4.596, 0.22], [4.976, 11.217, 1.097], [1.467, 7.922, 1.442], [5.54, 5.474, 1.289], [3.457, 10.754, 7.675], [4.156, 8.118, 1.64], [8.131, 9.513, 10.267], [3.16, 2.874, 3.191], [6.086, 7.325, 3.916], [10.223, 2.507, 7.624], [6.691, 8.318, 8.219], [5.233, 6.049, 7.379], [7.102, 3.087, 10.971], [0.252, 7.814, 10.194], [6.733, 10.142, 3.993], [5.913, 0.885, 5.51], [2.397, 10.449, 5.013], [9.584, 7.586, 0.498], [4.14, 0.323, 3.56], [7.551, 4.488, 8.02], [7.586, 4.032, 2.566], [5.907, 7.824, 10.804], [5.273, 3.021, 7.256], [3.369, 1.599, 6.007], [3.413, 4.194, 11.055], [9.796, 2.275, 10.216], [11.207, 9.144, 5.609], [9.912, 2.912, 2.135]], "Si": [[1.972, 10.939, 8.326], [0.18, 8.441, 8.67], [9.979, 2.295, 6.021], [9.372, 1.714, 8.751], [8.719, 6.638, 5.44], [2.952, 7.123, 1.307], [3.688, 2.932, 6.845]], "Ta": [[2.83, 2.347, 10.078], [10.037, 6.08, 10.752], [6.863, 6.28, 8.339], [8.808, 2.698, 0.478], [0.609, 7.367, 5.606], [1.113, 9.24, 0.077], [4.876, 9.436, 0.388], [7.353, 8.584, 3.241], [1.682, 5.278, 10.231], [4.096, 1.384, 1.972], [4.17, 11.259, 5.416], [6.394, 3.174, 8.757], [0.621, 10.863, 5.241], [5.127, 9.544, 8.038], [6.462, 5.654, 3.009], [7.689, 8.074, 0.139], [7.625, 0.146, 5.219], [5.282, 4.068, 0.12], [8.299, 9.901, 8.36], [3.02, 4.499, 3.972], [9.324, 4.181, 3.395], [9.815, 10.99, 2.244]], "Ti": [[0.656, 6.103, 2.554], [3.433, 6.525, 7.299]]}}, "run_times": ["melt and quench on the learned potential PET-MAD-S 1.6 (with VASP's single points, to correct its pressure), 6 runs (97 to 104 atoms): 6,142 to 9,546 s each on 4 vCPUs (AMD EPYC).", "r²SCAN+rVV10 relaxation in VASP, 6 runs (97 to 104 atoms): 328 to 1,654 s each on 16 vCPUs (AMD EPYC, Intel Xeon).", "r²SCAN response to a field in VASP, 4 runs (97 to 104 atoms): 1,615 to 2,633 s each on 16 vCPUs (AMD EPYC, Intel Xeon).", "r²SCAN+rVV10 force constants in VASP, 4 runs (97 to 104 atoms): 680 to 1,069 s each on 16 vCPUs (AMD EPYC, Intel Xeon).", "r²SCAN+rVV10 elastic constants in VASP, 6 runs (97 to 104 atoms): 1,172 to 2,045 s each on 16 vCPUs (AMD EPYC).", "HSE06 levels in VASP, 4 runs (97 to 104 atoms): 212 to 296 s each on 16 vCPUs (AMD EPYC, Intel Xeon).", "r²SCAN optical spectrum in VASP, 4 runs (97 to 104 atoms): 546 to 1,455 s each on 16 vCPUs (AMD EPYC, Intel Xeon)."]}